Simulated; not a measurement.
{"molecule": "TaBr5", "what": "The cross section and rate for the ionisation of tantalum pentabromide by electrons, with its polarisability, in the gas", "formula": "Br5Ta", "about": "Each species is calculated as one molecule in vacuum, in its lowest form found. Molecules are chosen to fill series, and some have never been made.", "series": ["The ions of MBr5, in the gas", "The ions of TaX5, in the gas", "The ions of TaCl₅₋ₙBrₙ, in the gas", "The ions of TaBrₙ, in the gas"], "method": {"structure": "The lowest form found of the neutral, a singlet, from starts that the learned potential OrbMol-v2 proposed. It was relaxed in ωB97X-D3(BJ), in PySCF.", "cross_section": "The binary-encounter-Bethe (BEB) model of Kim and Rudd (Phys. Rev. A 50, 3954), a formula with no fitted constant, on the binding and kinetic energies of Hartree–Fock orbitals from PySCF 2.15.1. Those are in def2-TZVP. The level with the largest share (74%) of the orbital that ωB97X-D3(BJ)'s ion lacks is moved to ωB97M-V's vertical ionisation energy, as is any that lies above that, and the others keep Hartree–Fock's energies, which are often too deep. The rates depend strongly on those levels, so they're rougher than the peak. It's the total over all the ions that a collision gives, but leaves out excitation followed by autoionisation. Orbitals of like energies are listed together. Atoms beyond Ne have that basis uncontracted, and SBKJC core potentials, after Huo and Kim (Chem. Phys. Lett. 319, 576). Ionisation from those cores is left out.", "on_G₀W₀'s_levels": "The same sum, on ωB97X-D3(BJ)'s orbitals in that basis, with their binding energies from PySCF's G₀W₀ (density-fitted, by analytic continuation), and with no level moved. Each estimates a band of the photoelectron spectrum, without spin–orbit coupling, though beyond about 20 eV a real band often breaks up into satellites. Levels that DFT puts deeper than 40 eV only keep DFT's energies, and are marked so. A level's make-up is Löwdin's, in the free atoms' orbitals.", "dipole_and_polarisability": "ωB97M-V without its VV10 term, in PySCF, with all electrons in x2c-TZVPPall and diffuse functions. The polarisability is the electronic part alone, from the dipole in small static fields."}, "checks_against_measurements": ["On 1 measured peak cross section of a transition metal's compound, BEB on Hartree–Fock's levels is off by 0.30 Å² (2.0%), but that is too few to judge. BEB on G₀W₀'s levels is off by 9.7%.", "The rates, and the cross sections away from the peak, aren't checked.", "On 23 measured first photoelectron bands of transition metals' compounds (mostly closed shells), G₀W₀ is off by a mean of 0.25 eV (2.6%) and at most 0.7 eV, which passes the limit of 5% that was set beforehand. Their deeper levels aren't checked.", "On 16 measured polarisabilities (of hydrides, halides, three metallocenes and OsO4), ωB97M-V is off by a mean of 0.31 Å³ (3.6%), which passes the limit of 6% that was set beforehand, as do its trends. It had no case like this one, so this counts as unchecked."], "vertical_ionisation_energy_eV": {"ωB97M-V": 10.16, "PBE0-D3(BJ)": 9.73, "r²SCAN-D4": 9.49, "B2GP-PLYP-D3(BJ)": 10.02, "CCSD(T)": 10.04}, "Hartree–Fock_orbitals_[binding_eV,kinetic_eV,electrons]": [[10.9, 20.2, 4, "moved to the ionisation energy"], [11.4, 19.6, 6], [12.0, 18.5, 2], [13.1, 16.9, 4], [13.4, 18.7, 2], [14.0, 16.7, 4], [14.3, 22.7, 4], [14.6, 24.1, 2], [15.4, 18.3, 2], [28.1, 14.4, 4], [28.7, 14.6, 4], [29.3, 12.7, 2], [53.8, 46.8, 6], [92.9, 36.2, 2]], "BEB_cross_section_Å²": {"12 eV": 0.824, "15 eV": 3.94, "20 eV": 10.1, "30 eV": 17.2, "50 eV": 22.1, "70 eV": 22.6, "100 eV": 21.3, "200 eV": 16.1, "500 eV": 9.09, "1000 eV": 5.43}, "its_peak": {"eV": 64, "Å²": 22.7}, "BEB_rate_coefficient_for_Maxwellian_electrons_m³_per_s": {"kT = 2 eV": {"value": 5.8e-16, "with_the_methods'_highest_and_lowest_ionisation_energies": [5.8e-16, 7.3e-16]}, "kT = 3 eV": {"value": 5.2e-15, "with_the_methods'_highest_and_lowest_ionisation_energies": [5.2e-15, 5.9e-15]}, "kT = 5 eV": {"value": 3.5e-14, "with_the_methods'_highest_and_lowest_ionisation_energies": [3.5e-14, 3.7e-14]}, "kT = 10 eV": {"value": 1.7e-13, "with_the_methods'_highest_and_lowest_ionisation_energies": [1.7e-13, 1.8e-13]}}, "on_G₀W₀'s_levels": {"G₀W₀_levels_[binding_eV,kinetic_eV,electrons,make-up]": [[10.2, 20.5, 4, "99% Br 4p"], [10.6, 19.8, 6, "99% Br 4p"], [11.2, 18.7, 2, "99% Br 4p"], [12.2, 17.7, 6, "95% Br 4p"], [12.8, 17.5, 4, "73% Br 4p, 26% Ta 5d"], [13.1, 23.7, 6, "68% Br 4p, 27% Ta 5d"], [14.1, 18.4, 2, "77% Br 4p"], [23.9, 14.6, 4, "92% Br 4s"], [24.4, 14.8, 4, "93% Br 4s"], [24.8, 13.0, 2, "82% Br 4s"], [48.4, 46.7, 6, "98% Ta 5p", "DFT's"], [83.0, 36.7, 2, "98% Ta 5s", "DFT's"]], "BEB_cross_section_Å²": {"12 eV": 1.34, "15 eV": 5.83, "20 eV": 12.7, "30 eV": 20.6, "50 eV": 25.6, "70 eV": 25.8, "100 eV": 24.1, "200 eV": 18.0, "500 eV": 10.1, "1000 eV": 5.98}, "its_peak": {"eV": 61, "Å²": 26.0}, "BEB_rate_coefficient_for_Maxwellian_electrons_m³_per_s": {"kT = 2 eV": 8.4e-16, "kT = 3 eV": 7.1e-15, "kT = 5 eV": 4.4e-14, "kT = 10 eV": 2.1e-13}, "agreement": "Its first level, at 10.16 eV, is 1% below ωB97M-V's vertical ionisation energy without its spin–orbit shift. Its peak is 15% above that on Hartree–Fock's levels, and its rate at kT = 3 eV is 37% above theirs."}, "in_ωB97M-V": {"dipole_moment_D": 0.01, "mean_polarisability_Å³": 23.2}, "atoms_in_ωB97X-D3(BJ)_Å": "Ta 0.000 0.000 0.000; Br -1.627 -1.267 -1.255; Br 1.803 -1.386 -0.935; Br 1.006 1.966 -0.976; Br -1.800 1.387 0.939; Br 0.619 -0.700 2.226", "run_times": ["ωB97X-D3(BJ) relaxations of a neutral species, with its vibrations, and its single points in four functionals and with spin–orbit coupling, and its ions at that structure, its Hartree–Fock orbitals and its dipole in small fields, in PySCF (6 atoms): 1,832 s on 8 vCPUs (AMD EPYC).", "ωB97X-D3(BJ) single points of a neutral and its cation, with the neutral's Hartree–Fock orbitals and G0W0 levels, in PySCF (6 atoms): 361 s on 8 vCPUs (AMD EPYC)."]}